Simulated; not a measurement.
{"property": "capture of carriers at a defect's level", "host": "wurtzite AlN", "formula": "AlN", "space_group": "P6_3mc", "defect": "Hf on a site of Al next to Li on a site of Al", "symbol": "Hf_Al–Li_Al", "level": "(0/-1)", "series": ["Capture at the levels of Hf_Al–Li_Al in wurtzite AlN", "Capture at the (0/-1) level of Hf_Al in wurtzite AlN, alone and with a neighbouring defect", "Capture at the (0/-1) level of Li_Al in wurtzite AlN, alone and with a neighbouring defect"], "method": "Every value is calculated by DFT, and not measured, in our plane-wave PAW DFT code. Each is under its method's name: the screened hybrid HSE06; DD-r²SCAN, which is r²SCAN with a share of 1/ε∞ = 0.236 of unscreened exact exchange; the middle-range hybrid HISS; or plain r²SCAN, whose gap is too narrow. The cell has 160 sites, on r²SCAN's lattice, with one mean-value k-point and smooth cutoffs centred on 480 eV (HSE06 and HISS) and 510 eV (DD-r²SCAN and r²SCAN). Each charge's start came from a search of many sites, shapes and spins in r²SCAN and HSE06, on an earlier build. HSE06 relaxed those starts. To find two states that a downhill path joins, one charge's structure is then given the other charge and relaxed. Each method relaxed both states at those spins, and followed each along the line through the minima, with closed shells kept unpolarised. Lower electronic states were searched for at both minima's structures, and not at the other points. The points take a looser SCF tolerance than the default, which moved a test's energy by under 0.2 meV. Where the carrier leaves its orbital on the defect, the difference of the two curves is extended as a straight line. Levels have Kumagai and Oba's correction (Phys. Rev. B 89, 195205), and count from that method's own band edges. The ions beyond the cell are added, as a second vibration that a point charge displaces, to the relaxation energies, Huang–Rhys factors, light, barriers and cross-sections. Cross-sections follow Alkauskas, Yan and Van de Walle (Phys. Rev. B 90, 075202), on each method's anharmonic curves. All take HSE06's electron–phonon coupling with the bands within 26 meV of the edge, uncorrected for the cell's charge, and a point charge's Sommerfeld factor at HSE06's harmonic mean mass. That analysis is by our own code. There is no spin–orbit coupling, dispersion term, vibrational entropy or narrowing of the gap by vibrations.", "lab_check": {"result": "This kind missed most of the marks that were set before it was compared with measurements. Only its levels passed. The figures are HSE06's, mostly for Si, Ge and GaN, and no gate oxide or silicon nitride was checked.", "levels": "Passed in HSE06 and DD-r²SCAN, and missed in the other two. 55 of 57 were found, and missed by 0.13 eV on average (10% of the gap), and by up to 0.67. DD-r²SCAN's missed by 0.13, HISS's by 0.18 and r²SCAN's by 0.28. Differences within a host missed by 0.14 eV, which is 90% of their mean size, though those over 0.2 eV had the right sign in 93% of pairs. The only three in oxides (Ga₂O₃ and ZnO) were all about 0.4 eV too shallow (34 to 71% of their depth). HSE06's gaps of GaN and AlN are 8% too narrow, and the other hybrids' 5 to 16% too wide. Oxides' gaps may be further off.", "relaxation_energies": "Missed. 20 were too large by 0.17 eV on average (53% of the measured mean), as an offset and not a factor, and the other hybrids' were larger still. In GaN about 0.07 eV of that comes from how the measured ones are defined. Changes within a host were good to 28%, and those over 0.1 eV had the right sign in 96% of pairs. Ten phonon energies were 37% too low, largely as they leave out the ions beyond the cell.", "light": "Missed. All 16 energies were too low, by 0.45 eV on average (17%; DD-r²SCAN's missed by 12% and HISS's by 11%) and by up to 1.3 in ZnO, though changes over 0.2 eV within a host all had the right sign. Ten widths in GaN were within 11% on average, but their order was unreliable.", "cross_sections": "Missed badly. 30 of 44 got a value. The 16 that release under three times their relaxation energy were off by a median factor of 10, and by up to 10⁵. The other 14 were off by a median factor of about 6,000, and by up to 10¹⁰ or more, nearly all too low, as were all 7 at attractive centres.", "barriers": "Missed. The cross-sections' own had a value for only 11, which missed by 0.02 eV on average, or as much as their size. Of the 16 classical barriers on the curves, 8 were under 0.1 eV, and the rest were 0.12 to 2.3 eV. So a high barrier or a small cross-section here doesn't show that the real capture is slow."}, "known_error": "A random sample, of 69 levels of 25 defects, was repeated in HSE06 in a cell about twice as large, at one k-point. In gaps over 2 eV the levels moved by 0.3% of the gap on average, the relaxation energies by 1.5% of their mean and the barriers by 5% of theirs. In narrower gaps those were 1.3%, 7% and 27%, the last mostly in a few cases. Cross-sections typically moved under twofold, but at worst by over 10⁵ (in Ge). By the later, fuller set of those repeats, about one in nine distances between the minima, and one in seven Huang–Rhys factors, moved by 10% or more. Searching 26 crossings in all coordinates changed their barriers by about 20% of their mean, and lowered 5 by over 0.1 eV. In a small cell, VASP's HSE06 repeated 172 sums of the two relaxation energies to 0.3% of their mean in the wider gaps, and to 0.5% in the narrower. In one more it ended in another electronic state, and was 55% higher. A barrier that rests on an extended curve is rough. Searching 61 defects again, with three times the random moves, found a lower state at 7 of their 183 stable charges (4%).", "definitions": "Q is the mass-weighted distance along the straight line from the higher charge's minimum (x = 0) to the lower's (x = 1). A charge's relaxation energy is its energy at the other's structure above its own minimum. Its phonon energy is from the cell's curvature along Q about that minimum, and its Huang–Rhys factor counts the phonons in its relaxation. A barrier on the curves is the least classical energy at which the two states meet, with the carrier at its band's edge. Tunnelling or a crossing off the line can make a real activation energy far lower, and a repulsive centre's field adds to it. Marcus's is (released − λ)²/4λ, for the mean relaxation energy λ, where the two are within twofold. A capture is inverted if it releases more than the final charge's relaxation energy. Light's energies are vertical ones, between the level and that band's edge. They're given where they lie in the gap and both charges keep the carrier on the defect, and don't show that it glows. A width is at half height, for a Gaussian. It takes one vibration along the line for all those in the cell, and so is narrower than they would give wherever soft and stiff ones both take part. A cross-section is for direct capture by many phonons alone, into one final structure, and is the coefficient over √(3kT/m), with the density-of-states mass. It leaves out capture through excited or hydrogen-like states, other vibrations, Auger capture and light, so a real one can be far larger. The carrier is taken to be in its band, though many oxides trap holes by themselves. A host's atom between the sites, with an empty site beside it, has sometimes just swung aside by about 1 Å, with its bonds whole. A small v is a vacancy.", "notes_with_values_in_HSE06_unless_they_name_another_method": ["Some of these results are doubtful; see the notes after them."], "band_gap_eV": {"HSE06": 5.59, "DD-r²SCAN": 6.65, "HISS": 6.62, "r²SCAN": 4.91}, "level_above_valence_band_eV": {"HSE06": 1.27, "DD-r²SCAN": 1.83, "HISS": 1.77, "r²SCAN": 0.79}, "distance_between_the_minima_u½Å": {"HSE06": 1.32, "DD-r²SCAN": 1.34, "HISS": 1.37, "r²SCAN": 1.2}, "longest_move_of_an_atom_Å": {"HSE06": 0.16, "DD-r²SCAN": 0.16, "HISS": 0.17, "r²SCAN": 0.14}, "part_of_each_relaxation_energy_from_ions_beyond_the_cell_eV": 0.2, "states": [{"charge": 0, "net_spin_μB": 1, "structure_in_HSE06": "One Li lies on a 4-fold site of Al, with 4 N at 1.91 to 2.25 Å. One Hf lies on a 4-fold site of Al, with 5 N at 1.97 to 2.81 Å. Those two atoms are 2.94 Å apart.", "relaxation_energy_eV": {"HSE06": 0.79, "DD-r²SCAN": 0.92, "HISS": 0.99, "r²SCAN": 0.54}, "phonon_energy_meV": {"HSE06": 55, "DD-r²SCAN": 57, "HISS": 58, "r²SCAN": 52}, "Huang_Rhys_factor": {"HSE06": 13.0, "DD-r²SCAN": 14.0, "HISS": 15.0, "r²SCAN": 8.3}}, {"charge": -1, "net_spin_μB": 0, "structure_in_HSE06": "One Li lies on a 4-fold site of Al, with 4 N at 1.98 to 2.08 Å. One Hf lies on a 4-fold site of Al, with 5 N at 1.95 to 2.76 Å. Those two atoms are 2.98 Å apart.", "relaxation_energy_eV": {"HSE06": 0.94, "DD-r²SCAN": 1.0, "HISS": 1.05, "r²SCAN": 0.81}, "phonon_energy_meV": {"HSE06": 62, "DD-r²SCAN": 64, "HISS": 64, "r²SCAN": 62}, "Huang_Rhys_factor": {"HSE06": 14.0, "DD-r²SCAN": 14.0, "HISS": 15.0, "r²SCAN": 12.0}}], "electron_capture": {"reaction": "Hf_Al–Li_Al(0) + e⁻ → Hf_Al–Li_Al(-1)", "centre": "neutral", "energy_released_eV": {"HSE06": 4.32, "DD-r²SCAN": 4.82, "HISS": 4.85, "r²SCAN": 4.12}, "barrier_on_the_curves_eV": {"HSE06": "over 2.5", "DD-r²SCAN": "over 2.5", "HISS": "over 2.5", "r²SCAN": "over 2.5"}, "Marcus's_barrier_eV": {"HSE06": "over 2.5", "DD-r²SCAN": "over 2.5", "HISS": "over 2.5", "r²SCAN": "over 2.5"}, "emitted_light_eV": {"HSE06": 3.38, "DD-r²SCAN": 3.82, "HISS": 3.8, "r²SCAN": 3.3}, "its_width_at_0_K_eV": {"HSE06": 0.61, "DD-r²SCAN": 0.63, "HISS": 0.64, "r²SCAN": 0.59}, "absorbed_light_that_frees_the_carrier_eV": {"HSE06": 5.11, "DD-r²SCAN": 5.74, "HISS": 5.84, "r²SCAN": 4.65}, "doubts_on_the_cross_section": "In HSE06 the capture releases over three times its relaxation energy, where one vibration gives far too little, and other routes usually take over.", "direct_multiphonon_cross_section_at_300_K_cm²": {"HSE06": "under 1e-24", "DD-r²SCAN": "under 1e-24", "HISS": "under 1e-24", "r²SCAN": "under 1e-24"}, "in_HSE06": {"coupling_eV_per_u½Å": 0.007, "coupling_taken_at": "Hf_Al–Li_Al(0)", "Sommerfeld_factor_at_300_K": 1.0}}, "hole_capture": {"reaction": "Hf_Al–Li_Al(-1) + h⁺ → Hf_Al–Li_Al(0)", "centre": "attractive", "energy_released_eV": {"HSE06": 1.27, "DD-r²SCAN": 1.83, "HISS": 1.77, "r²SCAN": 0.79}, "barrier_rests_on_an_extended_curve_in": "HSE06, DD-r²SCAN, HISS and r²SCAN", "barrier_on_the_curves_eV": {"HSE06": 0.07, "r²SCAN": 0.02}, "Marcus's_barrier_eV": {"HSE06": 0.05, "DD-r²SCAN": 0.2, "HISS": 0.14, "r²SCAN": 0.0}, "emitted_light_eV": {"HSE06": 0.48, "DD-r²SCAN": 0.91, "HISS": 0.78, "r²SCAN": 0.25}, "its_width_at_0_K_eV": {"DD-r²SCAN": 0.57, "HISS": 0.61}, "absorbed_light_that_frees_the_carrier_eV": {"HSE06": 2.21, "DD-r²SCAN": 2.83, "HISS": 2.82, "r²SCAN": 1.6}, "doubts_on_the_cross_section": "A value over 2.7e-14 cm² passes what s-wave scattering allows at 300 K, so it only shows that the capture is very fast.", "direct_multiphonon_cross_section_at_300_K_cm²": {"HSE06": 7.3e-14, "DD-r²SCAN": 2.7e-15, "HISS": 1.1e-14, "r²SCAN": 1.7e-13}, "its_range_among_the_hybrids_in_decades": 1.4, "in_HSE06": {"coupling_eV_per_u½Å": 0.057, "coupling_taken_at": "Hf_Al–Li_Al(0)", "Sommerfeld_factor_at_300_K": 16.0, "coefficient_at_300_K_cm³_per_s": 6.8e-07, "cross_section_cm²": {"150 K": 1.3e-13, "450 K": 5.7e-14}, "its_activation_energy_near_300_K_eV": -0.02}}, "agreement_between_methods": {"the_level_lies": {"in the gap's lower half": "HSE06, DD-r²SCAN, HISS and r²SCAN"}, "the_lower_barrier_on_the_curves_is": {"the hole's": "HSE06, DD-r²SCAN, HISS and r²SCAN"}, "the_electron's_capture_is": {"inverted": "HSE06, DD-r²SCAN, HISS and r²SCAN"}, "the_hole's_capture_is": {"inverted": "HSE06, DD-r²SCAN, HISS and r²SCAN"}, "range_of_λ_among_the_hybrids_as_percent_of_its_mean": 16}, "atoms_in_HSE06": {"orbital_that_takes_the_carrier": "By Löwdin's projections at x = 0.5 and one k-point, which can make like atoms differ, it has 67% on N7 (mostly p), and 3% on the half of the atoms that is furthest from the defect.", "bonds_and_near_distances_that_change_most_Å_from_0_to_-1": ["N7–Li1 2.252 → 1.975", "Al1–N7 1.909 → 1.827", "N3–Li1 1.982 → 2.057", "Al3–N7 1.886 → 1.813", "N7–Al2 1.888 → 1.816", "N2–Li1 2.006 → 2.077"], "columns": "atom | place at x = 0, in Å from the defect's middle | move to x = 1, in Å | moments at x = 0 and 1, in μB | Bader charges likewise", "nearest_atoms": ["Li1 | -0.73 0.51 -1.17 | -0.14 -0.08 -0.03 | 0.02 0.00 | 0.87 0.86", "Hf1 | 0.73 -0.51 1.17 | 0.00 0.00 -0.03 | 0.00 0.00 | 2.38 2.38", "N1 | -0.81 2.32 -1.76 | 0.01 0.01 0.01 | 0.01 0.00 | -2.44 -2.44", "N2 | -0.95 0.46 0.83 | 0.01 0.01 0.06 | 0.02 0.00 | -2.17 -2.16", "N3 | 0.86 -0.58 -1.64 | 0.02 0.00 0.02 | 0.01 0.00 | -2.42 -2.42", "N4 | 2.45 0.48 0.71 | 0.01 0.01 0.00 | 0.00 0.00 | -2.29 -2.30", "N5 | 0.74 -2.49 0.71 | -0.01 -0.01 0.00 | 0.00 0.00 | -2.29 -2.30", "N6 | 0.76 -0.51 3.26 | 0.01 0.00 -0.01 | 0.00 0.00 | -2.31 -2.32", "N7 | -2.57 -0.63 -1.81 | 0.10 0.05 0.05 | 0.69 0.00 | -1.80 -2.44", "Al1 | -2.35 -0.51 -3.70 | -0.01 0.00 0.12 | 0.03 0.00 | 2.48 2.48", "Al2 | -3.95 0.44 -1.11 | 0.07 -0.06 -0.04 | 0.03 0.00 | 2.48 2.48", "Al3 | -2.35 -2.37 -1.11 | -0.02 0.09 -0.04 | 0.03 0.00 | 2.48 2.48", "N8 | -5.45 -0.51 -1.74 | -0.02 0.00 0.01 | 0.04 0.00 | -2.46 -2.49"]}, "curves_in_HSE06": {"columns": "x | Q in u½Å | the cell's energy in eV above its own minimum, of Hf_Al–Li_Al(0) | of Hf_Al–Li_Al(-1). Brackets mark a point that the curve leaves out, as one charge's electrons are changing their state there or before it, and a dash one that wasn't obtained.", "points": ["-2.09 | -2.76 | 2.587 | 6.049", "-1.52 | -2.00 | 1.391 | 4.178", "-0.98 | -1.30 | 0.594 | 2.696", "-0.47 | -0.62 | 0.139 | 1.544", "0.00 | 0.00 | 0.000 | 0.740", "0.25 | 0.33 | 0.039 | 0.425", "0.50 | 0.66 | 0.157 | 0.193", "0.75 | 0.99 | 0.350 | 0.049", "1.00 | 1.32 | (0.590) | 0.000", "1.42 | 1.88 | (0.802) | 0.152", "1.84 | 2.42 | – | 0.620", "2.23 | 2.95 | – | 1.426", "2.62 | 3.46 | – | 2.637"]}, "host_crystal": {"primitive_cell_Å": ["3.1071 0.0000 0.0000", "-1.5536 2.6908 0.0000", "0.0000 0.0000 4.9789"], "supercell_matrix": [[-4, 0, 0], [1, -2, 2], [2, 5, 0]], "nearest_image_Å": 12.4, "means_over_directions_in_r²SCAN": {"optical_permittivity": 4.24, "static_permittivity": 8.23, "mean_longitudinal_optical_phonon_meV": 113}, "masses_of_one_band_and_valley_in_HSE06": {"electron": {"density_of_states": 0.3, "harmonic_mean": 0.3}, "hole": {"density_of_states": 1.6, "harmonic_mean": 0.64}}}, "notes_on_the_results": {"notes_with_values_in_HSE06_unless_they_name_another_method": ["In HSE06 and r²SCAN the carrier changes its orbital on the defect between the minima. The curves keep to one orbital, so barriers beyond that change are less sure."]}, "run_times": ["HSE06 relaxation and search for lower electronic states in our DFT code, 3 runs (160 atoms): 18 to 33 s each on one H100.", "HSE06 in our DFT code: both charges' relaxations, the points of both curves, and the searches for lower electronic states (160 atoms): 132 s on one H100.", "HSE06 relaxation of the perfect supercell, and band edges in the primitive cell, in our DFT code (160 atoms): 16 s on one H200.", "HSE06 electron–phonon couplings with the band edges in our DFT code (160 atoms): 91 s on one H100.", "DD-r²SCAN in our DFT code: both charges' relaxations, the points of both curves, and the searches for lower electronic states (160 atoms): 158 s on one H100.", "DD-r²SCAN relaxation of the perfect supercell, and band edges in the primitive cell, in our DFT code (160 atoms): 17 s on one H200.", "HISS in our DFT code: both charges' relaxations, the points of both curves, and the searches for lower electronic states (160 atoms): 210 s on one H100.", "HISS relaxation of the perfect supercell, and band edges in the primitive cell, in our DFT code (160 atoms): 34 s on one H200.", "r²SCAN in our DFT code: both charges' relaxations, the points of both curves, and the searches for lower electronic states (160 atoms): 429 s on 32 vCPUs (Intel Xeon 6975P-C).", "r²SCAN relaxation of the perfect supercell, and band edges in the primitive cell, in our DFT code (160 atoms): 12 s on one H200."]}